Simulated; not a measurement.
{"formula": "MnNiAs2", "space_group": "Pmn2_1", "property": "Bader charges", "method": {"name": "r²SCAN, with Bader's analysis of the density", "program": "our DFT code", "known_error": "In our tests on over 100 crystals, our DFT code's and VASP's mean charges of an element differed by 0.01 e in the median, and by about 0.3 e at most, in perchlorates, where our DFT code's match a calculation with all the electrons."}, "notes": ["A Bader charge is not an oxidation state: in a salt it's usually smaller, and in an alloy it also counts how the atoms share the space.", "Our own script averages the atoms' charges, and gives any maximum of the density on a bond between two like atoms of a non-metal or metalloid to those atoms.", "Electrons between the atoms, as in an electride, count as an atom's unless the density has a maximum there.", "The remaining notes are on the crystal's structure and ground state.", "r²SCAN can give a metal moments that are too large, or that the real one lacks, and can choose the wrong order."], "caution": "The crystal's structure or ground state is in some doubt; see the notes after the results.", "values": {"mean_charges_e": {"Mn": 0.87, "Ni": 0.11, "As": -0.49}, "mean_basin_volumes_Å3": {"Mn": 10.8, "Ni": 11.6, "As": 19.7}}, "structure": {"cell": {"a": 3.682, "b": 5.261, "c": 6.387}, "sites": [["Mn", "2a", 0, 0.2466, 0], ["Ni", "2a", 0, 0.7485, 0.022], ["As", "2a", 0, 0.0353, 0.3494], ["As", "2a", 0, 0.49, 0.6709]], "relaxed_in": "r²SCAN", "starting_structure": "a calculated one from the Open Quantum Materials Database"}, "ground_state": {"method": "r²SCAN", "program": "our DFT code", "energy_above_hull_meV_per_atom": 57, "magnetic_order": "antiferromagnetic"}, "notes_on_the_results": {"notes": ["The remaining notes are on the crystal's structure and ground state.", "The crystal's relaxation moved far from the starting structure.", "A non-collinear magnetic order, of which none was calculated, is likely to be lower.", "In its magnetic order, a distortion shifts atoms by up to 0.01 Å, which is averaged out in the structure that is given."]}, "run_times": {"this_property": ["Our DFT code, r²SCAN single point with Bader charges (16 atoms, 360 k-points, spin-polarised): 95 s on 16 vCPUs (AMD EPYC)."]}}